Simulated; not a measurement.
{"formula": "Mg2Mo3O8", "space_group": "P6_3mc", "property": "point defect", "of": {"defect": "Dy on Mg's site", "site": ["Mg", "2b", "1/3", "2/3", 0.3947]}, "method": {"name": "HSE06 supercell at one k-point, with the atoms held where r²SCAN left them after a search in PBEsol, and corrected for its size, with the 4f electrons of Dy held in the core, as many as Dy³⁺ has", "program": "VASP 6.6.1, with our DFT code for the band gap and the permittivities, and pydefect 0.10.1 for the correction", "known_error": "This sort of defect wasn't checked systematically, but donors' levels deeper than 0.1 eV were 0.3 eV from measured ones on average, and anion vacancies' 0.5 eV; any level at which the 4f shell of Dy gains or loses an electron is missing, and so is any charge that needs one."}, "notes": ["Charges from +1 to −1 were calculated, in a supercell of 78 atoms whose images lie 10.0 Å apart. There, at one mean-value k-point, away from Γ, VASP relaxed eleven defect structures with PBEsol, and then, with r²SCAN, the best at each charge that the defect held. A relaxation stops, often at its first step in the second functional, once it is predicted to gain under 4 meV more in the first or 8 meV in the second, and that gain is counted. One that runs out of steps may have up to 50 meV left. The size correction (after Kumagai and Oba) uses a static permittivity of 7 to 21 by axis. Of two sites it is on the one that is lowest at a charge of +1, by 1.19 eV in PBEsol. Its other charges were started only there, and on another site its levels may differ.", "Only the nearest neighbours are listed, so longer bonds may be left out.", "The remaining notes are on the crystal's structure and ground state.", "A real form can lie above another if it is made at high pressure or temperature. DFT can also misrank two forms, as r²SCAN puts rutile above anatase, and hcp Co above bcc."], "caution": "Some of these results are doubtful; see the notes after them.", "structure": {"cell": {"a": 5.752, "c": 10.338}, "sites": [["Mg", "2b", "1/3", "2/3", 0], ["Mg", "2b", "1/3", "2/3", 0.3947], ["Mo", "6c", 0.1826, 0.8174, 0.6799], ["O", "2a", 0, 0, 0.0836], ["O", "2b", "1/3", "2/3", 0.8172], ["O", "6c", 0.1688, 0.8312, 0.2729], ["O", "6c", 0.4836, 0.5164, 0.5492]], "relaxed_in": "r²SCAN", "starting_structure": "a calculated one from the Materials Project"}, "values": {"host_band_gap_eV": 1.9, "stable_charges": [1, 0], "transition_levels": [{"charges": "+1/0", "above_valence_band_eV": null, "below_conduction_band_eV": null}]}, "ground_state": {"method": "r²SCAN", "program": "our DFT code", "energy_above_hull_meV_per_atom": 59, "magnetic_order": "none"}, "notes_on_the_results": {"notes": ["VASP then ran HSE06 on two of the defect's structures and on the perfect cell, with the atoms held. Those are the states that were stable in r²SCAN or might become so, and the hybrid hasn't tested any other charge. The valence-band top is the perfect cell's highest level, moved by r²SCAN's step from its k-point to the true top, and the gap of 1.9 eV is HSE06's by our DFT code.", "A carrier is widely spread in the hybrid. In so small a cell its exchange with itself and the size correction then make its level too deep, so that isn't settled.", "As the Fermi level rises through the gap, the defect's charge goes from +1 to 0. (+1/0) isn't settled, and came out 1.69 eV above the valence-band top and 0.22 eV below the conduction-band bottom. No negative state was found to be stable in the gap.", "Counting from the valence-band top, the study from r²SCAN's energies, in the same gap, has (+1/0) not settled.", "At a charge of +1, it has 6 O at 2.17 to 2.29 Å, where Mg had 6 O at 2.07 to 2.19 Å. At a charge of 0, with one unpaired electron and 64% of the atoms' spin on three Mo, it has 6 O at 2.15 to 2.28 Å, where Mg had 6 O at 2.07 to 2.19 Å.", "At a charge of 0, HSE06 leaves a force of 1.1 eV/Å, net of any in the perfect cell, on an atom, so that state might gain up to some tenths of an eV by relaxing. At a charge of 0 a carrier has a wide orbital, which in so small a cell gains up to 0.15 eV too much by exchange with itself, so it may be bound that much less. At a charge of 0 the structure wasn't relaxed in the hybrid, and may spread the electron too far in so polar a crystal, so its level may be deeper.", "The 4f electrons of Dy are held in the core, so any band edge, level or trapping that they would bring is left out. At a charge of −1 the extra electrons spread widely from each of the search's usual starting structures that settled in PBEsol, whose conduction band lies too low. So four distorted starting structures were relaxed again at a k-point where that band lies 0.08 eV higher. None gave a settled structure with those electrons localised in the gap. A DX centre isn't ruled out.", "The remaining notes are on the crystal's structure and ground state.", "The crystal lies 59 meV per atom above another structure of this formula, one from our own calculations in space group P6_3mc too but with its atoms arranged differently.", "At its size, the gap in r²SCAN is typically 20 to 40% too narrow, by our tests, and can be under half the real one."]}, "run_times": {"this_property": ["Our DFT code, r²SCAN single point (26 atoms, 48 k-points): 7 s on 4 vCPUs (AMD EPYC).", "Our DFT code, HSE06 single point with band energies (26 atoms, 75 k-points, bands at 2 k-points): 2.0 min on 16 vCPUs (AMD EPYC).", "Our DFT code, r²SCAN single point with band energies (26 atoms, 75 k-points, bands at 4 k-points): 11 s on 4 vCPUs (AMD EPYC).", "Our DFT code, r²SCAN DFPT Γ-point phonons, permittivity and Born charges with their ground state (26 atoms, 108 k-points, further k-points of its own for the field's response): 1.9 min on 16 vCPUs (AMD EPYC).", "pydefect, finite-size charge corrections, 18 runs: 2 to 4 s each on 4 vCPUs (AMD EPYC), summing to 44 s.", "Its runs, timed or not, include those on the perfect crystal, and the semilocal search for the defect's structures."]}}